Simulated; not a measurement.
{"formula": "Cu2Ga2Se3S", "space_group": "C2", "property": "electronic permittivity and Born charges", "method": {"name": "HSE06 perturbation theory, with the ions held, on the structure from r²SCAN", "program": "dft", "known_error": "In our tests of HSE06 on 19 crystals without moments, the electronic permittivity was typically 2% from the measured one, and at worst 35% too low."}, "notes": ["Those differ slightly, which adds to the error of any difference between the runs, and can by itself fail a check.", "The indices and the reflectance, at normal incidence, hold well below the gap and above the vibrations, and the polarisability is by Clausius and Mossotti's relation. A single permittivity is a mean over directions, and the single index and the reflectance follow from the mean electronic permittivity. The principal indices are listed lowest first, and the birefringence is their spread.", "Tensors have x along a and y in the plane of a and b, and a Born tensor is that of the atom at its site's listed position, with a row for each direction of the field. An element's sites are numbered in the structure's order.", "The structure's stability wasn't tested in HSE06.", "The remaining notes are on the crystal's structure and ground state.", "r²SCAN puts Cu's and Ag's filled d levels too high, so such a compound's gap is typically 0.6 to 1.1 eV too narrow, and can close."], "caution": "Some of these results are doubtful; see the notes after them.", "values": {"electronic_permittivity": 7.39, "refractive_index": 2.72, "principal_refractive_indices": [2.706, 2.715, 2.732], "birefringence": 0.025, "reflectance_below_the_gap": 0.213, "electronic_polarisability_Å3_per_formula_unit": 27.2, "electronic_permittivity_tensor": [[7.35, 0, 0.05], [0, 7.37, 0], [0.05, 0, 7.44]], "born_charges_e": [{"site": "Cu", "mean": 0.84, "tensor": [[0.86, 0.08, -0.07], [0.02, 0.84, 0.15], [-0.04, 0.02, 0.83]]}, {"site": "Ga", "mean": 2.72, "tensor": [[2.82, 0.1, 0.12], [-0.11, 2.63, 0.26], [0.1, -0.26, 2.7]]}, {"site": "Se1", "mean": -1.71, "tensor": [[-1.29, 0, -0.23], [0, -1.51, 0], [-0.3, 0, -2.32]]}, {"site": "Se2", "mean": -1.72, "tensor": [[-1.69, -0.48, -0.17], [-0.58, -1.86, -0.27], [-0.16, -0.27, -1.62]]}, {"site": "S", "mean": -1.97, "tensor": [[-2.68, 0, 0.46], [0, -1.71, 0], [0.5, 0, -1.52]]}]}, "structure": {"cell": {"a": 12.236, "b": 5.542, "c": 5.526, "beta": 116.53}, "sites": [["Cu", "4c", 0.1177, 0, 0.8518], ["Ga", "4c", 0.1232, 0.4804, 0.3787], ["Se", "2a", 0, 0.7396, 0], ["Se", "4c", 0.2502, 0.735, 0.7568], ["S", "2b", 0, 0.2409, 0.5]], "relaxed_in": "r²SCAN", "starting_structure": "a calculated one from the Open Quantum Materials Database"}, "ground_state": {"method": "r²SCAN", "program": "dft", "energy_above_hull_meV_per_atom": 4, "magnetic_order": "none"}, "notes_on_the_results": {"notes": ["The field's first k-mesh was too coarse, so HSE06's response is from a finer one.", "Where the gap without exact exchange is narrow or closed, as it is here, HSE06's electronic permittivity can be far off."]}, "run_times": {"this_property": ["HSE06 single point (8 atoms, 48 k-points): 32 s on 16 vCPUs (AMD EPYC).", "HSE06 DFPT permittivity and Born charges with their ground state (8 atoms, 48 k-points): 14 min on 16 vCPUs (AMD EPYC).", "r²SCAN DFPT permittivity and Born charges with their ground state (8 atoms, 48 k-points): 78 s on 16 vCPUs (AMD EPYC).", "r²SCAN DFPT permittivity and Born charges with their ground state (8 atoms, 245 k-points, further k-points of its own for the field's response): 87 s on 16 vCPUs (AMD EPYC).", "HSE06 DFPT permittivity and Born charges with their ground state (8 atoms, 240 k-points, further k-points of its own for the field's response): 8.8 min on 32 vCPUs (AMD EPYC).", "Together these used 9.4 vCPU-hours."]}}